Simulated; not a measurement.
{"film": "amorphous In–Ga–Zn oxide (In:Ga:Zn = 1:4:1)", "defect": "two H in an oxygen vacancy", "method": "Plane-wave PAW DFT in VASP 6.6.1, with the potentials In_d, Ga_d_GW, Zn, O and H, at 450 eV, in a periodic amorphous cell of about 72 metal atoms, made self-consistent at the one k-point (¼, ¼, ¼). Each run begins with a rough one in PBEsol, which in a charged cell gives a BRMIX warning, as it starts from neutral atoms. Every run is a single point at a structure that r²SCAN relaxed in our DFT code, in a cell that a learned potential had quenched. A defect's structure is a minimum from a search about one site. It needn't be the lowest there, nor its charge the stable one. The cell has one defect for about 100 O, and a uniform background cancels any charge. Its O are matched to the perfect film's by the least movement, which also names any vacant site, and a distance from the defect is from the nearest of that site and its H. r²SCAN and LAK are meta-GGAs, and HSE06 is a screened hybrid. A shift is a core electron's binding energy, as XPS sees it, less its element's mean in the perfect cell. An initial-state shift has no hole, and is that of the depth of r²SCAN's 1s level, for the metals too. A shift with the hole comes from the cost in total energy of taking an electron from one atom's O 1s, In 3d, Ga 2p or Zn 2p shell and out of the cell, while the valence electrons relax, without spin, and the atoms and the other core electrons are held. That cost less the 1s level's depth is set against its mean over eight O, or two atoms of that metal, drawn at random from the perfect cell, and the difference is added to the initial-state shift. A defect's cell is aligned with the perfect one on the levels of the half of the atoms that lie furthest from the defect. The atoms described are any hydroxyl's O, the nearest metal to any H on metal and, where electrons are trapped, the nearby metal or pair of metals whose spheres gain most s electrons in r²SCAN. Beside an H, those must also match the metals that hold the electrons in our DFT code. If that leaves no O or no metal, the most changed one is added, which is that within 4 Å whose 1s level the defect moves most, up or down. In, Ga and Zn count as bonded to O within 2.65, 2.35 and 2.5 Å, and to H within 2.45, 2.2 and 2.25, and H to O within 1.3. Sites with no such form, which can be most of them, give no value. Two sites that lead to one form count once, and a quantity is over those that have it in all its methods.", "film's_making": "The film is modelled by 8 cubic, periodic and stoichiometric cells of 174 atoms, with no surface and no hydrogen of their own. A learned potential cooled each from a melt, at 10 K/ps from 1,900 to 700 K, at no pressure. r²SCAN relaxed the cells to zero pressure, though a cube keeps a shear stress of about 1 GPa, and aged them: it put a vacancy (neutral, and +2) or a proton at each O, or a hydride beside each metal atom, relaxed, undid that and relaxed again, and kept any form that was over 0.04 eV lower with no O–O or metal–metal bond. A wider search can still find lower ones. A sputtered or ALD film isn't made so, and its structure may differ.", "known_errors": "An initial-state shift can have the wrong sign beside a defect: in our first 450 or so defects, r²SCAN's hole added 0.4 to 1.0 eV at a hydroxyl, and took 0.3 to 1.0 eV from a metal with trapped electrons, 0.2 ± 0.1 from a hydride's metal and 0.1 ± 0.2 from an O beside a vacancy. Beside a charged defect that was alone, with no free carriers, the shifts would be roughly 0.2 eV higher for each positive charge and lower for each negative one, which can be 100% of them, and that isn't added. The few drawn atoms leave the zero of the shifts with a hole unsure by about 0.04 eV, or 8% of a shift of 0.5 eV. In five defects' cells, a cutoff of 600 eV or four k-points moved r²SCAN's shifts by at most 0.01 eV, or 2% of their mean size. Between gases, such shifts were within about 5% of those of PySCF with all electrons, though each metal had only two or three gases. No larger cell was tried, and no second code has repeated a film.", "lab_check": "Against hydroxyls' measured O 1s shifts in eight crystalline hydroxides and oxyhydroxides, r²SCAN's were 14% (0.16 eV) off on average, mostly too small, which passes our bar of 25%. LAK's and HSE06's were 12% off. In amorphous InGaZnO₄, ZnGa₂O₄ and ZnAl₂O₄, seven separations of O 1s from a metal's line, less the same in that metal's own oxide, were 92% (0.23 eV) off in r²SCAN, which misses that bar, though the sources themselves scatter by 0.1 to 0.3 eV. The shifts of metal–metal bonds in GaSe and InSe had the right sign and were 33% too small, but are too few for a test. No shift at a vacancy or a hydride was checked.", "summary_of": "XPS shifts", "density_g/cm³": 5.53, "cells": 8, "the Ga 2p shift of the nearest metal to an H on metal at charge +2, with the hole, in eV": {"values": 7, "how_many_of_those_are_of_a_form_that": {"lies over another that a wider search found at its site": 1, "leaves a lasting rearrangement of the film": 1}, "mean": {"r²SCAN": 0.1, "LAK": 0.11, "HSE06": 0.1}, "standard_deviation": {"r²SCAN": 0.27, "LAK": 0.28, "HSE06": 0.29}, "least": {"r²SCAN": -0.31, "LAK": -0.31, "HSE06": -0.34}, "most": {"r²SCAN": 0.46, "LAK": 0.49, "HSE06": 0.49}}, "the Ga 2p shift of the nearest metal to an H on metal at charge 0, with the hole, in eV": {"values": 11, "how_many_of_those_are_of_a_form_that": {"leaves a lasting rearrangement of the film": 4}, "mean": {"r²SCAN": -0.14, "LAK": -0.14, "HSE06": -0.16}, "standard_deviation": {"r²SCAN": 0.2, "LAK": 0.19, "HSE06": 0.21}, "least": {"r²SCAN": -0.53, "LAK": -0.52, "HSE06": -0.57}, "most": {"r²SCAN": 0.14, "LAK": 0.14, "HSE06": 0.12}}, "the O 1s shift of a hydroxyl's O at charge +2, with the hole, in eV": {"values": 9, "how_many_of_those_are_of_a_form_that": {"lies over another that a wider search found at its site": 1, "leaves a lasting rearrangement of the film": 1, "relaxes to another structure in HSE06": 1}, "mean": {"r²SCAN": 1.41, "LAK": 1.54, "HSE06": 1.42}, "standard_deviation": {"r²SCAN": 0.35, "LAK": 0.36, "HSE06": 0.36}, "least": {"r²SCAN": 0.89, "LAK": 1.01, "HSE06": 0.87}, "most": {"r²SCAN": 1.83, "LAK": 1.97, "HSE06": 1.88}}, "the O 1s shift of the most changed O within 4 Å at charge 0, with the hole, in eV": {"values": 8, "how_many_of_those_are_of_a_form_that": {"leaves a lasting rearrangement of the film": 3}, "mean": {"r²SCAN": 0.13, "LAK": 0.12, "HSE06": 0.13}, "standard_deviation": {"r²SCAN": 0.55, "LAK": 0.56, "HSE06": 0.57}, "least": {"r²SCAN": -0.73, "LAK": -0.72, "HSE06": -0.76}, "most": {"r²SCAN": 0.89, "LAK": 0.88, "HSE06": 0.92}}, "the change from the perfect film in the mean initial-state shift of the O other than a hydroxyl's within 4 Å of the defect at charge +2, in eV": {"values": 9, "how_many_of_those_are_of_a_form_that": {"lies over another that a wider search found at its site": 1, "leaves a lasting rearrangement of the film": 1, "relaxes to another structure in HSE06": 1}, "mean": {"r²SCAN": 0.17}, "standard_deviation": {"r²SCAN": 0.07}, "least": {"r²SCAN": 0.07}, "most": {"r²SCAN": 0.26}}, "the change from the perfect film in the mean initial-state shift of the O within 4 Å of the defect at charge 0, in eV": {"values": 8, "how_many_of_those_are_of_a_form_that": {"leaves a lasting rearrangement of the film": 3}, "mean": {"r²SCAN": 0.02}, "standard_deviation": {"r²SCAN": 0.05}, "least": {"r²SCAN": -0.06}, "most": {"r²SCAN": 0.09}}, "the change from the perfect film in the number of the cell's O other than a hydroxyl's with an initial-state shift of over +0.8 eV at charge +2": {"values": 9, "how_many_of_those_are_of_a_form_that": {"lies over another that a wider search found at its site": 1, "leaves a lasting rearrangement of the film": 1, "relaxes to another structure in HSE06": 1}, "mean": {"r²SCAN": 1.67}, "standard_deviation": {"r²SCAN": 1.94}, "least": {"r²SCAN": 0.0}, "most": {"r²SCAN": 6.0}}, "the change from the perfect film in the number of the cell's O with an initial-state shift of over +0.8 eV at charge 0": {"values": 8, "how_many_of_those_are_of_a_form_that": {"leaves a lasting rearrangement of the film": 3}, "mean": {"r²SCAN": 0.12}, "standard_deviation": {"r²SCAN": 0.35}, "least": {"r²SCAN": 0.0}, "most": {"r²SCAN": 1.0}}}